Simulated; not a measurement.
{"film": "amorphous In–Ga–Zn oxide (In:Ga:Zn = 4:1:1)", "defect": "an oxygen vacancy", "method": "Plane-wave PAW DFT in VASP 6.6.1, with the potentials In_d, Ga_d_GW, Zn, O and H, at 450 eV, in a periodic amorphous cell of about 72 metal atoms, made self-consistent at the one k-point (¼, ¼, ¼). Each run begins with a rough one in PBEsol, which in a charged cell gives a BRMIX warning, as it starts from neutral atoms. Every run is a single point at a structure that r²SCAN relaxed in our DFT code, in a cell that a learned potential had quenched. A defect's structure is a minimum from a search about one site. It needn't be the lowest there, nor its charge the stable one. The cell has one defect for about 100 O, and a uniform background cancels any charge. Its O are matched to the perfect film's by the least movement, which also names any vacant site, and a distance from the defect is from the nearest of that site and its H. r²SCAN and LAK are meta-GGAs, and HSE06 is a screened hybrid. A shift is a core electron's binding energy, as XPS sees it, less its element's mean in the perfect cell. An initial-state shift has no hole, and is that of the depth of r²SCAN's 1s level, for the metals too. A shift with the hole comes from the cost in total energy of taking an electron from one atom's O 1s, In 3d, Ga 2p or Zn 2p shell and out of the cell, while the valence electrons relax, without spin, and the atoms and the other core electrons are held. That cost less the 1s level's depth is set against its mean over eight O, or two atoms of that metal, drawn at random from the perfect cell, and the difference is added to the initial-state shift. A defect's cell is aligned with the perfect one on the levels of the half of the atoms that lie furthest from the defect. The atoms described are any hydroxyl's O, the nearest metal to any H on metal and, where electrons are trapped, the nearby metal or pair of metals whose spheres gain most s electrons in r²SCAN. Beside an H, those must also match the metals that hold the electrons in our DFT code. If that leaves no O or no metal, the most changed one is added, which is that within 4 Å whose 1s level the defect moves most, up or down. In, Ga and Zn count as bonded to O within 2.65, 2.35 and 2.5 Å, and to H within 2.45, 2.2 and 2.25, and H to O within 1.3.", "film's_making": "The film is modelled by 7 cubic, periodic and stoichiometric cells of 174 atoms, with no surface and no hydrogen of their own. A learned potential cooled each from a melt, at 10 K/ps from 1,900 to 700 K, at no pressure. 1 more of this film's cells was dropped for beginning to crystallise. r²SCAN relaxed the cells to zero pressure, though a cube keeps a shear stress of about 1 GPa, and aged them: it put a vacancy (neutral, and +2) or a proton at each O, or a hydride beside each metal atom, relaxed, undid that and relaxed again, and kept any form that was over 0.04 eV lower with no O–O or metal–metal bond. A wider search can still find lower ones. A sputtered or ALD film isn't made so, and its structure may differ.", "known_errors": "An initial-state shift can have the wrong sign beside a defect: in our first 450 or so defects, r²SCAN's hole added 0.4 to 1.0 eV at a hydroxyl, and took 0.3 to 1.0 eV from a metal with trapped electrons, 0.2 ± 0.1 from a hydride's metal and 0.1 ± 0.2 from an O beside a vacancy. Beside a charged defect that was alone, with no free carriers, the shifts would be roughly 0.2 eV higher for each positive charge and lower for each negative one, which can be 100% of them, and that isn't added. The few drawn atoms leave the zero of the shifts with a hole unsure by about 0.04 eV, or 8% of a shift of 0.5 eV. In five defects' cells, a cutoff of 600 eV or four k-points moved r²SCAN's shifts by at most 0.01 eV, or 2% of their mean size. Between gases, such shifts were within about 5% of those of PySCF with all electrons, though each metal had only two or three gases. No larger cell was tried, and no second code has repeated a film.", "lab_check": "Against hydroxyls' measured O 1s shifts in eight crystalline hydroxides and oxyhydroxides, r²SCAN's were 14% (0.16 eV) off on average, mostly too small, which passes our bar of 25%. LAK's and HSE06's were 12% off. In amorphous InGaZnO₄, ZnGa₂O₄ and ZnAl₂O₄, seven separations of O 1s from a metal's line, less the same in that metal's own oxide, were 92% (0.23 eV) off in r²SCAN, which misses that bar, though the sources themselves scatter by 0.1 to 0.3 eV. The shifts of metal–metal bonds in GaSe and InSe had the right sign and were 33% too small, but are too few for a test. No shift at a vacancy or a hydride was checked.", "series": "XPS shifts: oxygen vacancies in amorphous In–Ga–Zn oxide (In:Ga:Zn = 4:1:1)", "cell": {"name": "cell 5, site 151", "atoms_with_no_defect": "In48 Ga12 Zn12 O102", "side_Å": 13.17, "film's_density_g/cm³": 6.37}, "charge": "0", "metals_about_the_vacant_site_in_the_perfect_film": "In2Ga", "atoms_within_4_Å_of_the_defect_or_described_below,_by_their_numbers_in_this_cell,_xyz_in_Å": "the vacant site: 0.00 0.00 0.00; Ga 58: -1.59 -0.21 -0.20; In 38: 0.68 -1.64 0.32; O 144: 1.75 -0.35 1.59; In 35: 0.94 1.64 1.57; O 97: -2.04 1.45 -1.02; O 157: -2.48 -0.03 1.45; O 73: 2.06 -1.51 -1.33; O 132: 1.12 1.75 -2.12; O 153: -2.38 -1.52 -1.29; O 133: -0.09 3.13 0.44; In 37: 1.85 -0.07 -2.77; O 87: -0.87 -3.04 1.07; O 166: -0.66 1.65 2.91; In 28: -0.91 1.75 -2.92; O 150: -0.34 -0.29 -3.55; O 162: 2.58 2.56 0.54; Ga 55: -2.44 1.49 2.54; Zn 63: -1.62 -1.75 -3.13; Ga 54: -2.00 3.44 0.14", "about_this_form": ["In r²SCAN this form's highest filled level lies 0.3 to 0.7 eV under the conduction edge. "], "atoms": [{"line": "O 1s of atom 144", "is": "the most changed O within 4 Å", "neighbours_(and_how_many_O_each_metal_has)": "Ga at 1.82 Å (4 O), In at 2.10 Å (4 O), In at 2.14 Å (5 O)", "from_the_defect_Å": 2.39, "in_the_perfect_film": "Ga at 1.79 Å (4 O), In at 2.05 Å (5 O), In at 2.22 Å (6 O)", "moved_from_there_Å": 0.27, "initial-state_shift_in_r²SCAN_eV": 0.3, "of_which_the_change_from_the_perfect_film_eV": 0.39, "shift_with_the_hole_eV": {"r²SCAN": 0.33, "LAK": 0.34, "HSE06": 0.31}}, {"line": "In 3d of atom 38", "is": "a metal with a share of the trapped electrons", "neighbours": "O at 2.10, 2.16, 2.21 and 2.27 Å; nearest metal Ga at 2.73 Å", "from_the_defect_Å": 1.8, "in_the_perfect_film": "O at 2.05, 2.11, 2.15, 2.15 and 2.19 Å; nearest metal Zn at 3.00 Å", "moved_from_there_Å": 0.38, "s_electrons_gained_in_r²SCAN": 0.1, "initial-state_shift_in_r²SCAN_eV": 0.31, "of_which_the_change_from_the_perfect_film_eV": 0.27, "shift_with_the_hole_eV": {"r²SCAN": -0.18, "LAK": -0.22, "HSE06": -0.23}}, {"line": "Ga 2p of atom 58", "is": "a metal with a share of the trapped electrons", "neighbours": "O at 1.88, 1.89 and 1.90 Å; nearest metal In at 2.73 Å", "from_the_defect_Å": 1.61, "in_the_perfect_film": "O at 1.82, 1.84, 1.84 and 1.87 Å; nearest metal Ga at 3.26 Å", "moved_from_there_Å": 0.27, "s_electrons_gained_in_r²SCAN": 0.08, "initial-state_shift_in_r²SCAN_eV": 0.12, "of_which_the_change_from_the_perfect_film_eV": 0.34, "shift_with_the_hole_eV": {"r²SCAN": -0.44, "LAK": -0.52, "HSE06": -0.49}}], "other_atoms_within_4_Å": {"columns": "the atom (and its neighbours), its distance from the defect in Å, its initial-state shift in r²SCAN, and the change in that from the perfect film, in eV", "rows": ["In 35 (5 O, was 6 O) 2.46 0.24 0.39", "O 97 (In2Ga2) 2.70 0.34 -0.07", "O 157 (InGa2) 2.88 0.04 -0.03", "O 73 (In4) 2.88 0.14 -0.03", "O 132 (In3) 2.97 -0.19 0.06", "O 153 (In2GaZn) 3.11 -0.08 -0.15", "O 133 (In3Ga) 3.17 0.51 0.26", "In 37 (5 O) 3.33 -0.18 -0.07", "O 87 (In3Zn) 3.33 -0.08 -0.24", "O 166 (InGaZn) 3.41 -0.12 0.23", "In 28 (6 O) 3.53 -0.15 -0.12", "O 150 (In3Zn) 3.57 0.08 -0.07", "O 162 (In2GaZn) 3.67 0.26 0.08", "Ga 55 (4 O) 3.82 -0.31 0.06", "Zn 63 (4 O) 3.94 -0.13 -0.03", "Ga 54 (5 O) 3.98 0.20 0.05"]}, "initial-state_shifts_in_r²SCAN_of_the_cell's_101_O": {"mean_change_from_the_perfect_film_of_the_11_within_4_Å_eV": 0.04, "greatest_eV": {"here": 0.88, "at_the_same_sites_in_the_perfect_film": 0.86}, "number_over_+0.8_eV": {"here": 1, "at_the_same_sites_in_the_perfect_film": 1}}, "mean_seconds_for_one_hole_on_16_vCPUs,_with_the_last_two_starting_from_r²SCAN's_orbitals": {"the start in PBEsol": 237, "r²SCAN": 359, "LAK": 458, "HSE06": 2778}, "run_times": ["r²SCAN ground state, with core levels and field gradients, in VASP, 2 runs (173 to 174 atoms): 583 to 739 s each on 16 vCPUs (AMD EPYC, Intel Xeon).", "single points with a core hole in r²SCAN, then LAK, then HSE06, in VASP, 3 runs (173 atoms): 3,546 to 4,318 s each on 16 vCPUs (AMD EPYC).", "LAK ground state, with core levels and field gradients, in VASP (173 atoms): 840 s on 16 vCPUs (AMD EPYC).", "HSE06 ground state, with core levels and field gradients, in VASP (173 atoms): 2,671 s on 16 vCPUs (AMD EPYC)."]}